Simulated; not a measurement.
{"formula": "BaAgCu2F8", "space_group": "I-4", "property": "electric field gradients and quadrupole couplings", "method": {"name": "r²SCAN+U (U = 3 eV on Cu)", "program": "dft", "known_error": "In our tests on 74 crystals, none a known magnet or with a U, 83 quadrupole couplings lay typically 10% from the measured ones, but small ones can be far off, and in four salts with nearly degenerate d orbitals Fe's Mössbauer splittings were mostly 1.6 to 3 times too large."}, "notes": ["The gradients are for atoms at rest. Vzz is the tensor's principal value of largest size. A coupling is the size of eQVzz/h, for the isotope's tabulated quadrupole moment Q (Stone, IAEA, INDC(NDS)-0833, 2021). A site's number counts its element's sites in the structure's order.", "The gradients are those of the magnetic state, whose order, uneven filling of the orbitals or slight distortion can give a site a gradient or an asymmetry that the structure's symmetry forbids. Where it makes a site's atoms differ, the largest is given. An NQR line leaves out the hyperfine field of that order, which would split it.", "The remaining notes are on the crystal's structure and ground state.", "r²SCAN+U can choose the wrong magnetic order, or give one to a crystal that really has none."], "caution": "Some of these results are doubtful; see the notes after them.", "values": {"sites": {"Ag": {"Vzz_1e21_V_per_m2": -10.5, "asymmetry": 0.0}, "Ba": {"Vzz_1e21_V_per_m2": 2.46, "asymmetry": 0.0, "isotope": "137Ba", "quadrupole_coupling_size_MHz": 14.0, "highest_NQR_line_MHz": 7.01}, "Cu1": {"Vzz_1e21_V_per_m2": -17.6, "asymmetry": 0.0, "Vzz_axis": "along c", "isotope": "63Cu", "quadrupole_coupling_size_MHz": 93.6, "highest_NQR_line_MHz": 46.8}, "Cu2": {"Vzz_1e21_V_per_m2": -16.0, "asymmetry": 0.0, "Vzz_axis": "along c", "isotope": "63Cu", "quadrupole_coupling_size_MHz": 84.9, "highest_NQR_line_MHz": 42.4}, "F1": {"Vzz_1e21_V_per_m2": 13.0, "asymmetry": 0.16}, "F2": {"Vzz_1e21_V_per_m2": 13.6, "asymmetry": 0.26}}}, "structure": {"cell": {"a": 5.724, "c": 9.81}, "sites": [["Ag", "2a", 0, 0, 0], ["Ba", "2c", 0, 0.5, 0.25], ["Cu", "2b", 0, 0, 0.5], ["Cu", "2d", 0, 0.5, 0.75], ["F", "8g", 0.0731, 0.1925, 0.7602], ["F", "8g", 0.1598, 0.7095, 0.4867]], "relaxed_in": "r²SCAN+U (U = 3 eV on Cu)", "starting_structure": "a calculated one from the Alexandria database"}, "ground_state": {"method": "r²SCAN+U", "program": "dft", "energy_above_hull_meV_per_atom": 125, "magnetic_order": "ferrimagnetic", "kind_of_order_is_decided_in_this_method": false}, "notes_on_the_results": {"notes": ["By Löwdin's projections, Cu1's d orbitals hold 9.16 electrons, and dxy + dx²−y² − (dxz + dyz)/2 − dz² is −0.75, with z along the axis of Vzz; Cu2's d orbitals hold 9.11 electrons, and dxy + dx²−y² − (dxz + dyz)/2 − dz² is −0.78, with z along the axis of Vzz. These counts move charge from anions to cations, so they compare only between sites with like neighbours, and to about 0.03 electron. A positive imbalance makes Vzz more positive, but uneven p orbitals, which aren't counted, often outweigh it.", "At Ag, Ba, F1 and F2, a coarser mesh of k-points may change the gradient by up to a quarter, or by 0.04 × 10²¹ V/m² where it is small.", "The remaining notes are on the crystal's structure and ground state.", "The magnetic order is undecided, since the lowest states are too close to rank with confidence.", "The electrons with a U may settle in several states, and this is the lowest that a search found in this cell.", "The crystal comes out as a metal with its U, which suits insulators: a U favours moments, and an order of charges or orbitals that would open a gap can be missed."]}, "run_times": {"this_property": ["r²SCAN+U single point with electric field gradients, 2 runs (12 atoms, spin-polarised): 62 s (576 k-points) and 91 s (1,152 k-points) on 16 vCPUs (AMD EPYC).", "r²SCAN+U single point (12 atoms, 576 k-points, spin-polarised): 47 s on 16 vCPUs (AMD EPYC).", "Together these used 53 vCPU-minutes."]}}